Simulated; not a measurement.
{"formula": "C8H12FeK2N12", "space_group": "R-3", "property": "large polarons", "method": {"name": "r²SCAN+rVV10, by Fröhlich's model and Feynman's solution of it, from the band masses, the Born charges and the vibrations at Γ, with the response to a field in r²SCAN", "program": "dft", "known_error": "In our tests on six simple semiconductors and halides, the electrons' coupling lay within 20% of the value that follows from measurements in five (listed by Devreese, arXiv:cond-mat/0004497) and was half of it in CuCl (whose measured phonon we took from memory), and holes, edges of d or f bands and compounds of Pb, Bi or Po weren't tested."}, "notes": ["Masses are in electron masses, at the polar phonons' energy from each band edge, and α is the Fröhlich coupling. The model leaves out short-range forces, which can trap a carrier whatever its α.", "Here k is in the reciprocal vectors of the cell that is given.", "The remaining notes are on the crystal's structure and ground state.", "The gap in r²SCAN+rVV10 is typically 20 to 30% too narrow, by our tests."], "caution": "Some of these results are doubtful; see the notes after them.", "structure": {"cell": {"a": 8.243, "c": 20.991}, "sites": [["K", "6c", 0, 0, 0.1787], ["Fe", "3a", 0, 0, 0], ["C", "6c", 0, 0, 0.4119], ["C", "18f", 0.0711, 0.2125, 0.9484], ["N", "18f", 0.0083, 0.5616, 0.4183], ["N", "18f", 0.0316, 0.1749, 0.4127], ["H", "18f", 0.0501, 0.5492, 0.0782], ["H", "18f", 0.0741, 0.8, 0.5956]], "relaxed_in": "r²SCAN+rVV10", "starting_structure": "a calculated one from the Materials Cloud three-dimensional crystals database, as copied in the data set Massive Atomic Diversity"}, "values": {"electron_frohlich_coupling": 11.5, "electron_polaron_binding_meV": null, "electron_polaron_mass_m_e": null, "hole_frohlich_coupling": 15.4, "hole_polaron_binding_meV": null, "hole_polaron_mass_m_e": null, "mean_longitudinal_polar_phonon_meV": 37}, "ground_state": {"method": "r²SCAN+rVV10", "program": "dft", "energy_above_hull_meV_per_atom": 56, "magnetic_order": "none"}, "notes_on_the_results": {"notes": ["ε∞ is 2.57 and ε₀ is 4.78, and 1/ε∞ − 1/ε₀, as a mean over directions, is 0.181. The longitudinal polar modes that screen most lie between 19 and 78 meV. One mean stands for them only roughly.", "Electrons, at the zone-boundary point k = (0, 0.5, 1): the conductivity mass is 3.4, and α uses ⟨√m⟩² = 9.2. Summed over the polar modes, α is 11.46, and with a mean phonon of 37 meV the length √(ħ/2mω) is 3.4 Å. The polaron is bound by 615 meV, and its mass is 3200. With the band's anisotropy, the coupling is taken to add to the polaron's mass as α = 15.63 would in a round band. By direction and band, the masses run from about 1.9 to 140 or more, so one mass stands for them only roughly. The polaron's binding and mass count as no value, since so strongly coupled a carrier may well trap itself and hop, which a large polaron's model doesn't describe.", "Holes, at the zone-boundary point k = (0, 0.5, 1): the conductivity mass is 8.3, and α uses ⟨√m⟩² = 17. Summed over the polar modes, α is 15.41, and with a mean phonon of 37 meV the length √(ħ/2mω) is 2.5 Å. The polaron is bound by 1030 meV, and its mass is 16000. With the band's anisotropy, the coupling is taken to add to the polaron's mass as α = 18.29 would in a round band. By direction and band, the masses run from about 4.4 to 50 or more, so one mass stands for them only roughly. The polaron's binding and mass count as no value, since so strongly coupled a carrier may well trap itself and hop, which a large polaron's model doesn't describe."]}, "run_times": {"this_property": ["r²SCAN+rVV10 finite-difference Γ-point phonons with their ground state (35 atoms, 3×3×3 k-mesh): 3.5 min on 16 vCPUs (Intel Xeon).", "r²SCAN DFPT permittivity and Born charges with their ground state (35 atoms, 3×3×3 k-mesh, further k-points of its own for the field's response): 14 s on 16 vCPUs (AMD EPYC).", "r²SCAN+rVV10 single point with band energies (35 atoms, 3×3×3 k-mesh, bands at 189 k-points): 32 s on 16 vCPUs (Intel Xeon).", "Together these used 69 vCPU-minutes."]}}